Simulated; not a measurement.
{"formula": "Ni3FeSe4", "space_group": "P-43m", "property": "lattice thermal conductivity", "of": {"temperature_K": 300}, "method": {"name": "harmonic phonons by finite displacements in r²SCAN", "program": "Our DFT code for the forces and phonopy 4.13 for the interpolation, with our own scripts for the force constants and sums", "known_error": "In our tests of r²SCAN, 11 of 136 crystals with a measured structure had an imaginary mode, and in 7 crystals whose lowest mode was at 20i to 73i cm⁻¹, VASP's lay within 9 cm⁻¹ of it."}, "notes": ["The electrons are smeared by 0.15 eV, which weakens any anomaly that comes from the Fermi surface.", "The k-points can move a metal's low modes far: in our tests a denser mesh raised one by half in one metal, and made a large imaginary one real in another.", "The remaining notes are on the crystal's structure and ground state.", "Without a U, r²SCAN can turn an insulating sulfide or selenide with moments into a metal, as r²SCAN did GaV₄S₈ in our tests, though most such metals had no gap in HSE06 either.", "r²SCAN can give a metal moments that are too large, or that the real one lacks, and can choose the wrong order."], "caution": "Some of these results are doubtful; see the notes after them.", "values": {"conductivity_W_per_m_K": null}, "structure": {"cell": {"a": 5.376}, "sites": [["Ni", "3c", 0, 0.5, 0.5], ["Fe", "1b", 0.5, 0.5, 0.5], ["Se", "4e", 0.2481, 0.2481, 0.2481]], "relaxed_in": "r²SCAN", "starting_structure": "a calculated one from the Open Quantum Materials Database"}, "ground_state": {"method": "r²SCAN", "program": "our DFT code", "energy_above_hull_meV_per_atom": 37, "magnetic_order": "ferrimagnetic"}, "notes_on_the_results": {"notes": ["No conductivity was calculated, since the Boltzmann equation needs every phonon to be real.", "The imaginary modes weren't calculated again with more k-points, although too few can make one where the bands are steep.", "There are imaginary modes at 1 of the 4 wavevectors that were calculated. The lowest calculated mode is 136i cm⁻¹ at R. It has 60% of its kinetic energy on Ni and 40% on Se. Ni moves furthest. So in r²SCAN the crystal would distort at 0 K, but that functional can invent such a mode in a magnetic metal. In our test it gave a stable ferromagnet (hcp Co) a mode of about 250i cm⁻¹ in two codes, where PBEsol has a real one at 266 cm⁻¹."]}, "run_times": {"this_property": ["Our DFT code, r²SCAN single point (8 atoms, 864 k-points, spin-polarised): 33 s on 4 vCPUs (AMD EPYC).", "Our DFT code, r²SCAN single point, 15 runs (spin-polarised): from 63 s (8 atoms, 864 k-points) to 4.5 min (16 atoms, 432 k-points) on 16 vCPUs (AMD EPYC), summing to 41 min.", "phonopy, phonon spectrum and thermal properties from given force constants (8 atoms): 2 s on 4 vCPUs (AMD EPYC).", "phonopy, phonon density of states from given force constants (8 atoms): 2 s on 4 vCPUs (AMD EPYC).", "Together these used 11 vCPU-hours."]}}